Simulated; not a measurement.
{"material": "CaHf₀.₇₅Ti₀.₂₅O₃/BiSc₀.₅In₀.₅O₃ on CaHf₀.₇₅Ti₀.₂₅O₃(001)", "family": "junctions of perovskite oxides", "design": {"substrate": "CaHf0.75Ti0.25O3", "face": "001", "first": "CaHf0.75Ti0.25O3", "second": "BiSc0.5In0.5O3"}, "junction": "CaHf₀.₇₅Ti₀.₂₅O₃/BiSc₀.₅In₀.₅O₃ on CaHf₀.₇₅Ti₀.₂₅O₃(001)", "structure": "perovskite", "substrate": "CaHf₀.₇₅Ti₀.₂₅O₃", "face": "(001)", "method": {"program": "dft", "version": "0.2.0 for most permittivities and relaxations of superlattices", "settings": "PAW at 520 eV. Each layer is relaxed in r²SCAN as a strained bulk crystal. Its band edges are those of a dielectric-dependent hybrid, which is PBE0 with its share of exact exchange set once to the inverse of the layer's electronic permittivity in r²SCAN. r²SCAN adds the shifts from a finer k-mesh and from spin–orbit coupling. The potentials at the atoms of an r²SCAN superlattice line up the two layers, whose middles are held while the interfaces relax, and the barriers are the mean of its two interfaces'."}, "check_against_measurements": {"summary": "The barrier for holes was compared with five measured junctions (Schafranek et al., 2011; Treske et al., 2015; Baniecki et al., 2017; Kim et al., 2019; Hoffmann et al., 2026), which are too few for a verdict. Two of the five are photoemission values that their authors think 0.3 and 0.4 eV too small, and two more junctions were left out since laboratories disagree. Its mean error was 0.58 eV in a value, more than the measured values' mean size of 0.34 eV, and 0.43 eV in a change between two junctions, which beats predicting no change (0.73 eV) only through one of the five. Two barriers calculated as 1.1 eV were measured as 0.16 and 0.30 eV, and one calculated as −0.54 eV as 0.15 eV. HSE06, which hadn't been chosen beforehand, did better on the same five, with 0.37 eV in a value and 0.16 eV in a change. The barrier for electrons did worse than predicting no change, with a mean error of 1.2 eV on six junctions, whose values were derived from valence offsets and gaps, or from tunnelling fits that their authors call underestimates (Kim et al., 2017 and 2019; Cho et al., 2021). Alloys and the gaps are unchecked.", "properties": {"barrier for holes": {"bar": "missed, with too few cases, an error in a change of 0.43 eV, against a bar of 0.35 and 0.73 for predicting no change, and an error in a value of 0.58 eV, against a bar of 0.17", "least_change_taken_as_resolved": "0.75 eV"}}, "failed": {"barrier for electrons": "an error in a change of 0.83 eV, against a bar of 0.13 and 0.27 for predicting no change"}}, "warnings": "An alloy is one small ordered cell, the interfaces are undoped, and the atoms don't vibrate. Whether a layer could be grown, or would relax its strain, separate or take another structure, is untested. Each bulk layer keeps a centre of inversion, so a ferroelectric is calculated unpolarised. The superlattice's free planes can polarise. In five junctions with a titanate, barring their moves in the plane changed the r²SCAN line-up by up to 0.05 eV. Relaxed in the DFT code's r²SCAN, eleven alloys' lattice constants lay from 0.1% below to 0.8% above the interpolated ones, so an alloy's strains can be out by that much. Two B cations in equal amounts are in rock-salt order, whose gap may be far from a random alloy's. The layers share an AO plane at one interface and a BO₂ plane at the other, and the barriers are the mean of the two. Those planes leave no charge even where the cations' valences differ, so any electron gas is left out.", "definitions": "The barrier for electrons is the second layer's conduction edge less the first's, and that for holes is the first's valence edge less the second's. Of the four methods, the last is the result, and the only one that the check against measurements speaks of. The substrate only sets the lattice in the plane. Strain is positive under tension, against a lattice that in an alloy is interpolated linearly between calculated ones.", "barriers_from_the_first_layer_into_the_second_eV": {"r²SCAN": {"electrons": 0.762, "holes": -0.88}, "HSE06": {"electrons": 0.478, "holes": -1.133}, "dielectric-dependent hybrid": {"electrons": 0.319, "holes": -1.355}, "that hybrid with spin–orbit coupling": {"electrons": -0.209, "holes": -1.308}}, "calculated_alignment": "straddling (type I)", "layers": [{"material": "CaHf₀.₇₅Ti₀.₂₅O₃", "is_an_ordered_model_of_an_alloy": true, "strains_along_the_cell_vectors_in_the_plane_percent": [0.0, 0.0], "principal_strains_in_the_plane_percent": [0.0, 0.0], "strain_along_the_growth_percent": 0.06, "mean_bonds_A": {"Hf–O": 2.074, "Ti–O": 1.984}, "mean_B_O_B_angles_degrees": {"in the plane": 148.7, "across the plane": 147.9}, "electronic_permittivity_r2scan": 4.42, "share_of_exact_exchange": 0.226, "orbitals_of_the_edges_r2scan": {"valence": {"O 2p": 0.983, "Hf 5p": 0.007, "Hf 4f": 0.008}, "conduction": {"O 2p": 0.036, "Hf 5d": 0.185, "Ti 3d": 0.774}}, "gap_eV": {"r²SCAN": 3.37, "HSE06": 4.576, "dielectric-dependent hybrid": 5.087, "that hybrid with spin–orbit coupling": 5.063}, "structure_before_relaxing_A": {"symbols": ["O", "O", "O", "O", "O", "O", "O", "O", "O", "O", "O", "O", "Hf", "Hf", "Hf", "Ti", "Ca", "Ca", "Ca", "Ca"], "cell": [[5.581, 0.0, 0.0], [0.0, 5.581, 0.0], [0.0, 0.0, 7.893]], "positions": [[1.255725, 1.534775, -0.197318], [4.046225, 1.255725, 0.197318], [1.534775, 4.325275, -0.197318], [4.325275, 4.046225, 0.197318], [0.27906, 0.0, 1.97325], [2.51144, 2.7905, 1.97325], [1.255725, 1.534775, 4.143818], [4.046225, 1.255725, 3.749182], [1.534775, 4.325275, 4.143818], [4.325275, 4.046225, 3.749182], [-0.27906, 0.0, 5.91975], [3.06956, 2.7905, 5.91975], [0.0, 0.0, 0.0], [2.7905, 2.7905, 0.0], [0.0, 0.0, 3.9465], [2.7905, 2.7905, 3.9465], [2.7905, 0.0, 1.97325], [0.0, 2.7905, 1.97325], [2.7905, 0.0, 5.91975], [0.0, 2.7905, 5.91975]]}, "structure_after_relaxing_A": {"symbols": ["O", "O", "O", "O", "O", "O", "O", "O", "O", "O", "O", "O", "Hf", "Hf", "Hf", "Ti", "Ca", "Ca", "Ca", "Ca"], "cell": [[5.581, 0.0, 0.0], [0.0, 5.581, 0.0], [0.013885, 0.050925, 7.897583]], "positions": [[1.103027, 1.7512, 7.467252], [3.878329, 1.092755, 0.417528], [1.716556, 4.539171, 7.480054], [4.491858, 3.880726, 0.430331], [0.56008, 0.206214, 1.981086], [2.273006, 2.971693, 2.039629], [1.214842, 1.684885, 4.33358], [3.920847, 1.224883, 3.571601], [1.674038, 4.407043, 4.325982], [4.380043, 3.947041, 3.564003], [5.034805, -0.155288, 5.916497], [3.321879, 2.660233, 5.857954], [0.0, 0.0, 0.0], [2.7905, 2.7905, 0.0], [0.006942, 0.025463, 3.948791], [2.797442, 2.815963, 3.948791], [2.844438, -0.247578, 2.036671], [-0.05052, 2.572146, 2.030655], [2.750447, 0.298504, 5.860912], [0.064405, 3.05978, 5.866928]]}}, {"material": "BiSc₀.₅In₀.₅O₃", "is_an_ordered_model_of_an_alloy": true, "strains_along_the_cell_vectors_in_the_plane_percent": [-2.85, -2.85], "principal_strains_in_the_plane_percent": [-2.85, -2.85], "strain_along_the_growth_percent": 3.0, "mean_bonds_A": {"In–O": 2.161, "Sc–O": 2.1}, "mean_B_O_B_angles_degrees": {"in the plane": 140.6, "across the plane": 144.0}, "electronic_permittivity_r2scan": 5.84, "share_of_exact_exchange": 0.171, "orbitals_of_the_edges_r2scan": {"valence": {"O 2p": 0.795, "Bi 6s": 0.189, "Bi 6p": 0.007}, "conduction": {"O 2s": 0.174, "O 2p": 0.131, "In 5s": 0.069, "Sc 4s": 0.008, "Sc 3d": 0.133, "Bi 6p": 0.482}}, "gap_eV": {"r²SCAN": 3.252, "HSE06": 3.921, "dielectric-dependent hybrid": 4.051, "that hybrid with spin–orbit coupling": 3.546}, "structure_before_relaxing_A": {"symbols": ["O", "O", "O", "O", "O", "O", "O", "O", "O", "O", "O", "O", "In", "Sc", "Sc", "In", "Bi", "Bi", "Bi", "Bi"], "cell": [[5.581, 0.0, 0.0], [0.0, 5.581, 0.0], [0.0, 0.0, 8.266406]], "positions": [[1.255725, 1.534775, -0.206677], [4.046225, 1.255725, 0.206677], [1.534775, 4.325275, -0.206677], [4.325275, 4.046225, 0.206677], [0.279027, 0.0, 2.066601], [2.511473, 2.7905, 2.066601], [1.255725, 1.534775, 4.33988], [4.046225, 1.255725, 3.926526], [1.534775, 4.325275, 4.33988], [4.325275, 4.046225, 3.926526], [-0.279027, 0.0, 6.199804], [3.069527, 2.7905, 6.199804], [0.0, 0.0, 0.0], [2.7905, 2.7905, 0.0], [0.0, 0.0, 4.133203], [2.7905, 2.7905, 4.133203], [2.7905, 0.0, 2.066601], [0.0, 2.7905, 2.066601], [2.7905, 0.0, 6.199804], [0.0, 2.7905, 6.199804]]}, "structure_after_relaxing_A": {"symbols": ["O", "O", "O", "O", "O", "O", "O", "O", "O", "O", "O", "O", "In", "Sc", "Sc", "In", "Bi", "Bi", "Bi", "Bi"], "cell": [[5.581, 0.0, 0.0], [0.0, 5.581, 0.0], [0.024437, 0.0, 8.367463]], "positions": [[1.075982, 1.754266, 7.870717], [3.785343, 1.061034, 0.483125], [1.820094, 4.519966, 7.884338], [4.529455, 3.826734, 0.496746], [0.663953, 0.173418, 2.130296], [2.138766, 2.963918, 2.053435], [1.007061, 1.729466, 4.666856], [3.854263, 1.036234, 3.686986], [1.751174, 4.544766, 4.680477], [4.598376, 3.851534, 3.700606], [4.941484, -0.173418, 6.237167], [3.466671, 2.617082, 6.314027], [-0.0, -0.0, 0.0], [2.7905, 2.7905, -0.0], [0.012219, -0.0, 4.183731], [2.802719, 2.7905, 4.183731], [2.858908, -0.214733, 2.084936], [-0.05619, 2.575767, 2.098795], [2.746529, 0.214733, 6.282526], [0.080627, 3.005233, 6.268667]]}}], "superlattice": {"thicknesses_A": {"BiSc₀.₅In₀.₅O₃": 23.0, "CaHf₀.₇₅Ti₀.₂₅O₃": 25.7}, "atoms_held": [1, 3, 6, 8, 11, 14, 17, 20, 23, 26, 29, 31, 34, 36, 39, 42, 45, 48, 51, 53, 56, 59, 63, 66, 70, 73, 76, 79, 82, 85, 89, 92, 95, 98, 102, 105, 108, 111, 115, 118], "structure_before_relaxing_A": {"symbols": ["O", "O", "O", "O", "O", "O", "O", "O", "O", "O", "O", "O", "O", "O", "O", "O", "O", "O", "O", "O", "O", "O", "O", "O", "O", "O", "O", "O", "O", "O", "O", "O", "O", "In", "In", "In", "Sc", "Sc", "Sc", "Sc", "Sc", "In", "In", "In", "Bi", "Bi", "Bi", "Bi", "Bi", "Bi", "Bi", "Bi", "Bi", "Bi", "Bi", "O", "O", "O", "O", "O", "O", "O", "O", "O", "O", "O", "O", "O", "O", "O", "O", "O", "O", "O", "O", "O", "O", "O", "O", "O", "O", "O", "O", "O", "O", "O", "O", "O", "O", "O", "O", "O", "O", "O", "Hf", "Hf", "Hf", "Hf", "Hf", "Hf", "Hf", "Hf", "Hf", "Hf", "Ti", "Ti", "Ti", "Ca", "Ca", "Ca", "Ca", "Ca", "Ca", "Ca", "Ca", "Ca", "Ca", "Ca", "Ca", "Ca"], "cell": [[5.581, 0.0, 0.0], [0.0, 5.581, 0.0], [0.112328, 0.165506, 48.677668]], "positions": [[1.163873, 1.919772, 48.180922], [1.075982, 1.754266, 7.870717], [1.100419, 1.754266, 16.23818], [3.80978, 1.061034, 8.850588], [3.834217, 1.061034, 17.218051], [1.907985, 4.685472, 48.194543], [1.820094, 4.519966, 7.884338], [1.844531, 4.519966, 16.251801], [4.553892, 3.826734, 8.864209], [4.578329, 3.826734, 17.231672], [0.663953, 0.173418, 2.130296], [0.68839, 0.173418, 10.497759], [0.712827, 0.173418, 18.865222], [2.138766, 2.963918, 2.053435], [2.163203, 2.963918, 10.420898], [2.18764, 2.963918, 18.788361], [1.007061, 1.729466, 4.666856], [1.031498, 1.729466, 13.034319], [1.055935, 1.729466, 21.401782], [3.854263, 1.036234, 3.686986], [3.8787, 1.036234, 12.054449], [3.903137, 1.036234, 20.421912], [1.751174, 4.544766, 4.680477], [1.775611, 4.544766, 13.04794], [1.800048, 4.544766, 21.415403], [4.598376, 3.851534, 3.700606], [4.622813, 3.851534, 12.068069], [4.64725, 3.851534, 20.435532], [4.941484, 5.407582, 6.237167], [4.965921, 5.407582, 14.60463], [3.466671, 2.617082, 6.314027], [3.491108, 2.617082, 14.68149], [3.515545, 2.617082, 23.048953], [-0.0, 0.0, 0.0], [0.024437, 5.581, 8.367463], [0.048874, 5.581, 16.734926], [2.814937, 2.7905, 8.367463], [2.839374, 2.7905, 16.734926], [0.012219, 5.581, 4.183731], [0.036656, 5.581, 12.551194], [0.061093, 5.581, 20.918657], [2.802719, 2.7905, 4.183731], [2.827156, 2.7905, 12.551194], [2.851593, 2.7905, 20.918657], [2.858908, 5.366267, 2.084936], [2.883345, 5.366267, 10.452399], [2.907782, 5.366267, 18.819862], [5.52481, 2.575767, 2.098795], [5.549247, 2.575767, 10.466258], [5.573684, 2.575767, 18.833721], [2.746529, 0.214733, 6.282526], [2.770966, 0.214733, 14.649989], [0.080627, 3.005233, 6.268667], [0.105064, 3.005233, 14.63613], [0.129501, 3.005233, 23.003593], [1.159815, 1.713006, 24.554588], [1.1737, 1.763931, 32.452171], [1.187585, 1.814856, 40.349754], [3.949002, 1.105486, 25.402447], [3.962887, 1.156411, 33.30003], [3.976772, 1.207336, 41.197613], [3.878329, 1.092755, 0.417528], [1.773344, 4.500977, 24.56739], [1.787229, 4.551902, 32.464973], [1.801114, 4.602827, 40.362556], [4.562531, 3.893457, 25.41525], [4.576416, 3.944382, 33.312833], [4.590301, 3.995307, 41.210416], [4.491858, 3.880726, 0.430331], [0.630753, 0.218945, 26.966005], [0.644638, 0.26987, 34.863588], [0.658523, 0.320795, 42.761171], [2.343679, 2.984424, 27.024548], [2.357564, 3.035349, 34.922131], [2.371449, 3.086274, 42.819714], [1.285515, 1.697616, 29.318499], [1.2994, 1.748541, 37.216082], [1.313285, 1.799466, 45.113665], [3.99152, 1.237614, 28.55652], [4.005405, 1.288539, 36.454103], [4.01929, 1.339464, 44.351686], [1.744711, 4.419774, 29.310901], [1.758596, 4.470699, 37.208484], [1.772481, 4.521624, 45.106067], [4.450716, 3.959772, 28.548922], [4.464601, 4.010697, 36.446505], [4.478486, 4.061622, 44.344088], [5.091593, 5.387518, 23.003833], [5.105478, 5.438443, 30.901416], [5.119363, 5.489368, 38.798999], [5.133248, 5.540293, 46.696582], [3.392552, 2.672964, 30.842873], [3.406437, 2.723889, 38.740456], [3.420322, 2.774814, 46.638039], [0.070673, 5.593731, 24.984919], [0.084558, 5.644656, 32.882502], [0.098443, 5.695581, 40.780085], [2.861173, 2.803231, 24.984919], [2.875058, 2.854156, 32.882502], [2.888943, 2.905081, 40.780085], [2.7905, 2.7905, 0.0], [0.077615, 5.619194, 28.93371], [0.0915, 5.670119, 36.831293], [0.105385, 5.721044, 44.728876], [2.868115, 2.828694, 28.93371], [2.882, 2.879619, 36.831293], [2.895885, 2.930544, 44.728876], [2.915111, 5.346153, 27.02159], [2.928996, 5.397078, 34.919173], [2.942881, 5.448003, 42.816756], [5.601153, 2.584877, 27.015574], [5.615038, 2.635802, 34.913157], [5.628923, 2.686727, 42.81074], [2.807235, 0.26031, 22.948248], [2.82112, 0.311235, 30.845831], [2.835005, 0.36216, 38.743414], [2.84889, 0.413085, 46.640997], [0.135078, 3.072511, 30.851847], [0.148963, 3.123436, 38.74943], [0.162848, 3.174361, 46.647013]]}, "structure_after_relaxing_A": {"symbols": ["O", "O", "O", "O", "O", "O", "O", "O", "O", "O", "O", "O", "O", "O", "O", "O", "O", "O", "O", "O", "O", "O", "O", "O", "O", "O", "O", "O", "O", "O", "O", "O", "O", "In", "In", "In", "Sc", "Sc", "Sc", "Sc", "Sc", "In", "In", "In", "Bi", "Bi", "Bi", "Bi", "Bi", "Bi", "Bi", "Bi", "Bi", "Bi", "Bi", "O", "O", "O", "O", "O", "O", "O", "O", "O", "O", "O", "O", "O", "O", "O", "O", "O", "O", "O", "O", "O", "O", "O", "O", "O", "O", "O", "O", "O", "O", "O", "O", "O", "O", "O", "O", "O", "O", "O", "Hf", "Hf", "Hf", "Hf", "Hf", "Hf", "Hf", "Hf", "Hf", "Hf", "Ti", "Ti", "Ti", "Ca", "Ca", "Ca", "Ca", "Ca", "Ca", "Ca", "Ca", "Ca", "Ca", "Ca", "Ca", "Ca"], "cell": [[5.581, 0.0, 0.0], [0.0, 5.581, 0.0], [0.112328, 0.165506, 48.677668]], "positions": [[1.18844, 1.952783, 48.258546], [1.075982, 1.754266, 7.870717], [1.094562, 1.753346, 16.241902], [3.80978, 1.061034, 8.850588], [3.824277, 1.052452, 17.222894], [1.955073, 4.728674, 48.295248], [1.820094, 4.519966, 7.884338], [1.840271, 4.516267, 16.242857], [4.553892, 3.826734, 8.864209], [4.584952, 3.81721, 17.229338], [0.66532, 0.182144, 2.15823], [0.68839, 0.173418, 10.497759], [0.704845, 0.189925, 18.850704], [2.170223, 2.957101, 2.048005], [2.163203, 2.963918, 10.420898], [2.187777, 2.941344, 18.769555], [1.014919, 1.733138, 4.673055], [1.031498, 1.729466, 13.034319], [1.11215, 1.678628, 21.389117], [3.865492, 1.04902, 3.690856], [3.8787, 1.036234, 12.054449], [3.87657, 1.006198, 20.428982], [1.754817, 4.547214, 4.682967], [1.775611, 4.544766, 13.04794], [1.726064, 4.48588, 21.413564], [4.596058, 3.858786, 3.709727], [4.622813, 3.851534, 12.068069], [4.698322, 3.78507, 20.534342], [4.942081, 5.411988, 6.243939], [4.965921, 5.407582, 14.60463], [3.468633, 2.618871, 6.320559], [3.491108, 2.617082, 14.68149], [3.485782, 2.568979, 23.010611], [0.035359, 0.010336, 0.01642], [0.024437, 5.581, 8.367463], [0.041933, 5.57521, 16.727091], [2.814937, 2.7905, 8.367463], [2.841244, 2.793811, 16.730642], [0.012086, 5.581405, 4.193886], [0.036656, 5.581, 12.551194], [0.065847, 5.582925, 20.94088], [2.809496, 2.795755, 4.192491], [2.827156, 2.7905, 12.551194], [2.848432, 2.802027, 20.89909], [2.856213, 5.378924, 2.088756], [2.883345, 5.366267, 10.452399], [2.889484, 5.385174, 18.825355], [5.526426, 2.565814, 2.106337], [5.549247, 2.575767, 10.466258], [5.587986, 2.559171, 18.828711], [2.74698, 0.217615, 6.285705], [2.770966, 0.214733, 14.649989], [0.082681, 3.006495, 6.2707], [0.105064, 3.005233, 14.63613], [0.136219, 3.053289, 22.829349], [1.197292, 1.715009, 24.526968], [1.1737, 1.763931, 32.452171], [1.187225, 1.812508, 40.345754], [4.004736, 1.159399, 25.484634], [3.962887, 1.156411, 33.30003], [3.974782, 1.207066, 41.194104], [3.830254, 1.114724, 0.536107], [1.806665, 4.531198, 24.593664], [1.787229, 4.551902, 32.464973], [1.800529, 4.60108, 40.361297], [4.551561, 3.942519, 25.471246], [4.576416, 3.944382, 33.312833], [4.586792, 3.992597, 41.206535], [4.531972, 3.825927, 0.501846], [0.646488, 0.235411, 26.960829], [0.644638, 0.26987, 34.863588], [0.655298, 0.318021, 42.757428], [2.337145, 2.985611, 27.036932], [2.357564, 3.035349, 34.922131], [2.364706, 3.079834, 42.813887], [1.290187, 1.701609, 29.325282], [1.2994, 1.748541, 37.216082], [1.308631, 1.80054, 45.103068], [3.998358, 1.244678, 28.569986], [4.005405, 1.288539, 36.454103], [4.010641, 1.337465, 44.340211], [1.750403, 4.424418, 29.316129], [1.758596, 4.470699, 37.208484], [1.772726, 4.513686, 45.092762], [4.453435, 3.964684, 28.555808], [4.464601, 4.010697, 36.446505], [4.467633, 4.055138, 44.328275], [5.053201, 5.452431, 22.974182], [5.111303, 5.440707, 30.90097], [5.119363, 5.489368, 38.798999], [5.116282, 5.510771, 46.672239], [3.394838, 2.677022, 30.848142], [3.406437, 2.723889, 38.740456], [3.429866, 2.755507, 46.643853], [0.060103, 5.60188, 24.96467], [0.084558, 5.644656, 32.882502], [0.097512, 5.693544, 40.782323], [2.889205, 2.818186, 25.026187], [2.875058, 2.854156, 32.882502], [2.888808, 2.903566, 40.768581], [2.765167, 2.815078, -0.060548], [0.086807, 5.62069, 28.928332], [0.0915, 5.670119, 36.831293], [0.094585, 5.718593, 44.739248], [2.871518, 2.831264, 28.945774], [2.882, 2.879619, 36.831293], [2.882745, 2.928996, 44.694162], [2.921248, 5.35851, 27.032534], [2.928996, 5.397078, 34.919173], [2.93646, 5.44857, 42.807502], [5.595885, 2.580685, 27.035398], [5.615038, 2.635802, 34.913157], [5.620968, 2.678056, 42.805206], [2.773913, 0.282065, 22.900107], [2.826888, 0.311388, 30.848595], [2.835005, 0.36216, 38.743414], [2.857486, 0.412422, 46.601778], [0.136936, 3.07631, 30.854191], [0.148963, 3.123436, 38.74943], [0.14353, 3.185081, 46.629369]]}}, "run_times": ["r²SCAN relaxation of a strained layer in the DFT code, 4 runs (20 atoms): 70 to 91 s each on 16 vCPUs (Intel Xeon).", "r²SCAN bands and permittivity of a strained layer in the DFT code, 2 runs (20 atoms): 88 to 129 s each on 16 vCPUs (AMD EPYC, Intel Xeon).", "r²SCAN, HSE06, dielectric-dependent hybrid and spin–orbit levels of a strained layer in the DFT code, 2 runs (20 atoms): 172 to 252 s each on 16 vCPUs (AMD EPYC, Intel Xeon).", "r²SCAN relaxation of the superlattice (120 atoms): 1,094 s on 16 vCPUs (Intel Xeon)."]}